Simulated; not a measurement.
{"formula": "CsTaPS6", "space_group": "P2_1/c", "property": "relaxed structure and formation energy", "method": {"name": "r²SCAN+rVV10", "program": "dft"}, "notes": ["A learned potential took the relaxation's first steps, and DFT finished it. No distortion of lower symmetry was looked for, except any that an order of spins or orbitals brings, so the crystal may be unstable against one.", "The values with spin–orbit coupling rest on a further run, with no atom moved. All the others leave it out.", "The hull is built from a list of measured and predicted phases of these elements, in the same method. Most of those were relaxed by a learned potential and then loosely by DFT, which in a few left the potential's cell as it was.", "In our tests the cohesive energies of 22 transition metals missed by 0.4 eV per atom on average, and a compound carries its elements' errors in proportion.", "A label such as Cs1 counts that element's sites, in the structure's order.", "The formation energy is relative to bcc Cs, bcc Ta, black P (measured enthalpies usually start from red P or else from white P, which lies higher) and orthorhombic S₈.", "Our list of phases has no other structure of this formula, so none was compared.", "The gap in r²SCAN+rVV10 is typically 20 to 30% too narrow, by our tests."], "values": {"formation_energy_eV_per_atom": -0.915, "energy_above_hull_meV_per_atom": 0, "cohesive_energy_eV_per_atom": 4.37, "band_gap_eV": 1.92, "gap_is_direct": false, "least_direct_gap_eV": 1.98, "density_g_per_cm3": 3.79, "volume_Å3_per_atom": 26.14, "magnetic_order": "none", "formation_energy_with_spin_orbit_eV_per_atom": -0.913, "band_gap_with_spin_orbit_eV": 1.91, "least_direct_gap_with_spin_orbit_eV": 1.95, "dimensions_of_bonding": 3, "is_polar": false, "nearest_neighbours_Å": {"P–S": 1.98, "S–S": 2.07, "Ta–S": 2.19, "Cs–S": 3.45}, "neighbours": {"Cs1": "9 S at 3.45 to 4.05 Å [2 more S at 4.60 to 4.62 Å]", "Cs2": "10 S at 3.49 to 3.93 Å [1 more S at 4.13 Å]", "Ta1": "7 S (1 at 2.19 and 6 at 2.51 to 2.72 Å) [distorted TaS₇ pentagonal bipyramid]", "Ta2": "7 S at 2.26 to 2.62 Å", "P1 and P2": "4 S at 1.98 to 2.08 Å", "S1": "1 Ta at 2.19 Å and 2 Cs at 3.45 and 3.67 Å", "S2 and S6": "1 P at 2.03 to 2.07 Å, 1 Ta at 2.57 to 2.59 Å (P–S–Ta 89 to 112°) and 2 Cs at 3.63 to 3.93 Å", "S3 and S11": "1 P at 2.05 to 2.06 Å, 1 Ta at 2.54 to 2.55 Å (P–S–Ta 91 to 92°) and 3 Cs at 3.56 to 4.05 Å", "S4": "1 P at 1.98 Å and 2 Cs at 3.46 and 3.63 Å", "S5 and S8": "1 S at 2.07 Å and 2 Ta at 2.49 to 2.58 Å", "S7": "2 Ta at 2.26 and 2.72 Å (87° apart) and 2 Cs at 3.49 and 3.51 Å", "S9, S10 and S12": "1 P at 2.02 to 2.08 Å, 1 Ta at 2.48 to 2.62 Å (P–S–Ta 88 to 92°) and 1 Cs at 3.74 to 3.92 Å"}, "shortest_distances_of_other_pairs_Å": {"Ta–Ta": 3.44, "Cs–P": 4.05}, "lowest_mixture_of_other_formulas": [{"formula": "Cs2P2S6", "space_group": "Immm", "share_of_atoms": 0.556, "formation_energy_eV_per_atom": -0.851, "structure_is_from": "the Materials Project"}, {"formula": "TaS3", "space_group": "P2_1/m", "share_of_atoms": 0.444, "formation_energy_eV_per_atom": -0.964, "structure_is_from": "the Materials Project"}], "energy_above_that_mixture_meV_per_atom": -14}, "measured": ["Measured at an unlisted temperature: a = 8.862 Å, b = 12.500 Å, c = 17.408 Å and β = 99.23° (Gutzmann et al., Inorganic Chemistry, 2004; COD 4310922). The relaxed volume is 1.1% smaller. In the measured cell, the relaxed fractional coordinates put every atom within 0.06 Å of its measured place.", "Measured: volume 26.44 Å³/atom (293 K, diffraction)."], "structure": {"cell": {"a": 8.804, "b": 12.421, "c": 17.436, "beta": 99.22}, "sites": [["Cs", "4e", 0.1627, 0.0657, 0.1809], ["Cs", "4e", 0.3064, 0.1175, 0.7814], ["Ta", "4e", 0.161, 0.6818, 0.1372], ["Ta", "4e", 0.4085, 0.7395, 0.0087], ["P", "4e", 0.2196, 0.2437, 0.9932], ["P", "4e", 0.295, 0.7363, 0.3221], ["S", "4e", 0.0158, 0.5445, 0.1574], ["S", "4e", 0.0419, 0.1772, 0.9156], ["S", "4e", 0.1048, 0.705, 0.7506], ["S", "4e", 0.1439, 0.1906, 0.5835], ["S", "4e", 0.1549, 0.6327, 0.997], ["S", "4e", 0.2463, 0.6368, 0.4075], ["S", "4e", 0.3377, 0.6517, 0.6007], ["S", "4e", 0.3415, 0.5696, 0.0709], ["S", "4e", 0.3464, 0.1509, 0.4358], ["S", "4e", 0.3865, 0.1277, 0.0211], ["S", "4e", 0.3971, 0.6538, 0.2413], ["S", "4e", 0.4279, 0.645, 0.8763]], "relaxed_in": "r²SCAN+rVV10", "before_relaxation": {"source": "a measured one from the Crystallography Open Database", "space_group": "P2_1/c", "cell": {"a": 8.862, "b": 12.5, "c": 17.408, "beta": 99.23}, "sites": [["Cs", "4e", 0.1634, 0.0663, 0.1809], ["Cs", "4e", 0.3068, 0.1156, 0.7834], ["Ta", "4e", 0.1602, 0.6823, 0.1352], ["Ta", "4e", 0.4087, 0.7408, 0.0079], ["P", "4e", 0.2208, 0.2443, 0.9949], ["P", "4e", 0.2951, 0.7373, 0.3204], ["S", "4e", 0.0156, 0.5462, 0.1554], ["S", "4e", 0.0427, 0.1778, 0.9179], ["S", "4e", 0.1063, 0.7038, 0.7493], ["S", "4e", 0.1494, 0.1902, 0.5853], ["S", "4e", 0.1567, 0.6347, 0.9946], ["S", "4e", 0.2473, 0.6379, 0.4056], ["S", "4e", 0.3371, 0.6509, 0.5993], ["S", "4e", 0.3403, 0.5705, 0.0687], ["S", "4e", 0.3467, 0.1522, 0.436], ["S", "4e", 0.3857, 0.1277, 0.021], ["S", "4e", 0.3965, 0.6546, 0.2394], ["S", "4e", 0.429, 0.6455, 0.8754]]}}, "notes_on_the_results": {"notes": ["Its formula gives only the ratio of its atoms. Judged by their distances, some form S2 groups.", "Through its 7 S, Ta1 shares a face with 1 Ta, an edge with 1 P, and a corner with 1 P. Through its 7 S, Ta2 shares a face with 1 Ta, and edges with 2 P. Through its 4 S, P1 shares an edge with 1 Ta, and a corner with 1 Ta. Through its 4 S, P2 shares edges with 2 Ta. That count leaves out Cs.", "The relaxed crystal is itself among the listed phases, one from the Materials Project, and the Materials Project or the COD lists a sample in its space group.", "No moments survive from a start with parallel spins.", "The band gap is indirect, from a point near k = (0.45, 0, −0.31) to Γ. The least direct gap lies at a point near k = (0.4, 0, −0.36). Here k is in the reciprocal axes of the conventional cell."], "on_the_method": {"known_error": "On compounds with a large volume per atom in our tests, it missed measured formation enthalpies by 0.06 eV per atom and volumes by 1.7% on average. Its competing phases and elements may have used any of our builds. Put on one zero, their energies agreed within 0.13 meV per atom in nine of ten, but about one magnetic run in fifty ended in another state."}}, "run_times": {"relaxation_and_ground_state": ["The learned potential PET-MAD, first guess at the structure, which DFT may not use (72 atoms): 19 s on 4 vCPUs (AMD EPYC).", "r²SCAN+rVV10 single point, 3 runs (72 atoms): from 18 s (4 k-points) to 26 s (24 k-points) on 16 vCPUs, summing to 66 s.", "r²SCAN+rVV10 relaxation (72 atoms, 6 k-points, 10 steps): 37 s on 16 vCPUs (AMD EPYC).", "r²SCAN+rVV10 single point with band energies, 3 runs (72 atoms, 6 k-points): from 50 s (bands at 36 k-points) to 86 s (bands at 47 k-points) on 16 vCPUs, summing to 3.2 min.", "r²SCAN+rVV10+SOC single point with band energies (72 atoms, 4 k-points, bands at 15 k-points): 2.7 min on 16 vCPUs (Intel Xeon).", "Together these used 2.1 vCPU-hours."]}}